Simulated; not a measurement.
{"title": "Selective deposition: RuO₄ [ruthenium tetroxide] on a layer of the inhibitor Si(nPr)Cl₃ [trichloro(propyl)silane] on bare Cu(111)", "layer": {"each_molecule_binds_by": "Si(nPr)Cl₃ → SiC₃H₇Cl₂* + Cl*", "molecules_in_the_full_cell": 3, "molecules_per_nm2": 2.0, "note": "The layer is taken as given here, whether or not it would form and last at a process's temperature."}, "notation": "A star marks what is bound to the surface, and an inhibitor's group is written as its formula in square brackets.", "series": [{"series": "Selective deposition: RuO₄ [ruthenium tetroxide] on a layer of Si(nPr)Cl₃ [trichloro(propyl)silane] on each surface", "what_changes": "the surface"}, {"series": "Selective deposition: each precursor on a layer of Si(nPr)Cl₃ [trichloro(propyl)silane] on bare Cu(111)", "what_changes": "the precursor"}, {"series": "Selective deposition: RuO₄ [ruthenium tetroxide] on a layer of each inhibitor on bare Cu(111)", "what_changes": "the inhibitor"}], "method": {"slab": "The slab was cut from the bulk crystal, with 4 atomic layers. The lowest 2 are held at the bulk's places. Its pattern was then repeated in a wider cell. Learned potentials proposed the layer's packing. For this record DFT relaxed all but the 54 held atoms of the slab's 150 (Cu₁₀₈Si₃C₉H₂₁Cl₉), in a periodic cell of 13.08 by 13.08 Å at 120° (1.48 nm²) that is 25 Å high. Those atoms and that height are the full layer's.", "dft": "Plane-wave PAW DFT, with a cutoff of 540 eV (around which the plane waves fade out), a 2×2 mesh of k-points shifted from Γ by 0.5 and 0.5 of a step, Gaussian smearing of 0.2 eV and a dipole correction. Each gas is one molecule in a box, at the same cutoff. Structures were converged on r²SCAN+rVV10's own forces, to 0.05 eV/Å, or at worst 0.1, unless a doubt says otherwise, by our optimiser, in which a learned potential only chooses the next point. Each energy is then a single point with a search for lower electronic states, magnetic ones included. The values in optB88-vdW and rev-vdW-DF2 are such single points on r²SCAN+rVV10's structures, and not those methods' own minima or saddles.", "search": "The structures were proposed by the potential PET-MAD (PET-MAD-S 1.6, learned from r²SCAN without spin), with D3(BJ) added. For binding, the whole precursor was dropped on the layer from up to 32 starts, and the lowest were briefly annealed with the layer. A reaction's own start counts as bound too, unless the potential's way in to it has a hump that would hinder it. A lower start behind such a hump is noted, or listed as a reaction if it binds by over 1.8 eV. Each search's energies count from the lowest, in DFT, of a few forms of the layer alone, among them any lower one that it had itself made. These reactions were searched, unless a note says otherwise: the sort that is fastest on the clean face and up to two others, at the roomiest places that the layer leaves, and the likeliest of a few sorts of attack on the inhibitor. For each, the precursor was lowered into the layer from up to 32 starts, held with its bonds half made, and annealed. The lowest structures were climbed to saddles, or scanned along those bonds. Where the top was low, the precursor was also drawn back out by stages, to look for a higher point on its way in. DFT then converged the best path's top and its products, but didn't follow the path between them. A saddle has a negative curvature in DFT along the reacting bonds, and may have soft unstable motions besides. Where none was reached, the top is a structure that springs held, without the springs' energy, which can lie above or below the true saddle. Where the way in has a top too, the values are for the one whose free energy at 500 K is estimated to be higher, and each rate takes whichever is higher by its own method and temperature. A second learned potential also annealed some of the best structures, and its structure is used where DFT found that clearly lower. A lower pose or path, or another reaction altogether, may exist.", "warnings": "The optimiser's points go through the program's interface for dynamics, which can warn of a trajectory's energy whenever the search jumps to an unrelated structure. A real change of electronic state at a given structure shows against its single point, and is then listed as a doubt.", "states": "All of these are r²SCAN+rVV10's, unless a key names another method. An atom's number is its place in the cell, and a bonded neighbour is any atom within about 1.3 times the sum of the covalent radii, which at a saddle can be a mere contact. Energies count from the surface before the step, with any arriving gas far away. Atoms' moments are Hirshfeld's. The dipole is the whole cell's, and is positive where its positive end is on top. The room above a site is the mean distance to the inhibitors' nearest heavy atom from points 1.5, 3 and 4.5 Å above it, each counted up to 6 Å. Positions are those of the precursor and the atoms that hold it, with the vacuum along +z.", "rates": "Rates are by transition-state theory, from each named method's energies on r²SCAN+rVV10's structures, with a value for each temperature. The spread is the range of the methods' logarithms. rev-vdW-DF2 and optB88-vdW are close kin, so their agreement shows little. Gases are ideal, with their translation, rigid rotation, symmetry number and spin. Vibrations from the clean face are r²SCAN+rVV10's harmonic ones for the same sort of state without the inhibitor, so they leave out any entropy that crowding takes. Estimated vibrations come from a rule of ours, which turns a gas's rigid motions into soft vibrations and is fitted to calculated ones, so their prefactors are only typical ones. On 919 calculated states, most of them outside that fit, it misses the free energy's thermal part by 12% on average (about 13-fold in a rate at 280 °C), and by far more with bulky ligands, so it's shifted to match a like calculated state where there is one. Every site is taken to cover 0.2 nm², to match the calculated one, to ignore its neighbours and to trap each molecule that strikes it while it's empty. Desorption follows from that by detailed balance. “At once” marks a constant over kT/h, about 10¹³ s⁻¹, where this theory fails and no spread is given. A reaction's rate is how fast an unreacted site is converted for good, if that were its only reaction. A product can fall back until its by-product leaves, or until a further step uses it up, which is assumed to take a second. Only the time that a site spends unreacted is counted, unless a reaction's note says otherwise, so a rate can exceed that step's. The rate includes the wait for a molecule, so it can't exceed the collisions, and methods that all reach that limit may still differ on the barrier. Tunnelling, other conformers and a weakly bound molecule's free gliding are left out, so the spread isn't the whole error. These are single steps on an ideal face, and not rates of growth. An unbonded top on the way in has a loose molecule's estimate, plus 0.14 eV at 500 K, which is the mean excess of six such tops' own vibrations on oxides."}, "known_errors": ["This method's transition states missed our check against measurements: r²SCAN+rVV10 put 18 of 19, mostly of small molecules on silicon and metals, lower against the gas than experiments do, and was off by 0.38 eV on average (76% of their mean size, or 3.7 decades in a rate at 250 °C), and rev-vdW-DF2 by 0.30 eV (59%). A second check judged r²SCAN+rVV10's mean errors by pass marks that we fixed beforehand. Its measurements are mostly of small molecules, and its desorptions mostly of weakly bound ones, near 200 K. The 55 free-energy barriers to desorption from metals were 22% off, mostly too high, which passes, but is no better than guessing one value for all (rev-vdW-DF2 was 30% off, mostly too low, and misses). Without Au and Ag r²SCAN+rVV10's error is 32%, which would miss. The 31 on bare oxides and graphite were 18% off, which passes (rev-vdW-DF2 was 29% off, and misses). The 20 prefactors of desorption were 1.5 decades off, mostly too high, which only just passes, but is no better than guessing one value for all. The 16 free-energy barriers to a first reaction on metals were 26% off, mostly too low, which misses (rev-vdW-DF2 was 26% off, mostly too low, and misses). The 14 free-energy barriers to a layer's decomposition on metals were 51% off, mostly too high, which misses, and is no better than guessing one value for all (rev-vdW-DF2 was 50% off, and misses). The worst was four times too high, in a perfect layer that left its fragments no free site, and 3 more layers gave no value. The 10 chances that a precursor reacts at a collision were 4.2 decades off, too high in 8, which misses, and is no better than guessing one value for all (rev-vdW-DF2 was 4.0 decades off, too high in 8, and misses). About half of those references are our estimates from the dose that saturates a face, whereas the calculation is for its best site. The 12 chances that H₂ or CH₄ reacts at a collision with a metal were 1.6 decades off, too high in 12, which passes (rev-vdW-DF2 was 1.0 decades off, too high in 10, and passes). The 43 full layers' densities were 27% off, which misses. On metals the outcome was right for 42 of 43 molecules that react on heating, and 18 of 27 that leave whole, which misses. Another 5 of its slowest cases hadn't ended. No rate was checked for a precursor of Mo, Ru or Hf, on a native oxide, or for any precursor on a layer.", "The layer is one packing in a small periodic cell, on an ideal slab, and a missing molecule repeats in every cell. A real layer has a range of gaps, and boundaries and dirt, and can spread aside to make room. A co-reactant can also change it, as by hydrolysing a silane's remaining ligands. So these numbers don't say whether a real film grows. No barrier in a layer has been checked against a measurement.", "Forty cases on layers were searched again, from another seed and with twice the effort. In r²SCAN+rVV10, 76 bound states moved by 0.06 eV on average (5% of the binding), and three were lower by 0.2 to 0.9 eV. 126 reactions' tops moved by 0.15 eV (13% of their mean distance from the gas's level): 12 were lower by 0.2 to 1.3 eV, and 14 higher by 0.2 to 1.0. So the fastest rate at 250 °C moved over a hundredfold on 17 of 75 faces. Both searches share their potentials and their rules for sites, and can miss the same path.", "Outside the rates, energies are electronic ones, extrapolated to no smearing, with no zero-point, thermal or entropy terms and no spin–orbit coupling. They hold for this slab and coverage, and the slab's size wasn't varied for this case.", "These are calculated steps on ideal slabs, and no forecast of whether or where a film grows, even where the methods agree. A rule that we built on such steps called 22 of 50 published cases of selective deposition rightly (44%), where always saying “no selectivity” gets 25."], "on_the_full_layer": {"the_layer_alone": {"room_above_the_roomiest_site_Å": 2.3, "work_function_eV": 4.52, "dipole_e_Å": 0.35}, "binding": {"value": {"quantity": "adsorption energy of the whole precursor, which is negative where it binds", "eV": {"r²SCAN+rVV10": -0.69, "optB88-vdW": -0.68, "rev-vdW-DF2": -0.53}, "agreement": "The slab's 3 methods with dispersion agree on the sign, and span 0.16 eV, or 23% of r²SCAN+rVV10's value."}, "held_by": "no bond or hydrogen bond, going by distances", "shortest_distances_Å": {"its O to an inhibitor's Cl": 3.18}, "height_of_its_Ru_above_the_undisturbed_layer's_highest_heavy_atom_Å": 0.8, "bader_charge_of_the_bound_molecule_e": -0.34, "notes_on_the_results": {"doubts": ["The whole precursor binds more strongly once it has entered between the inhibitors, which is listed as a reaction."]}}, "reactions": [{"sort": "scission of its Ru–O bond", "equation": "RuO₄ → RuO₃* + O*"}, {"sort": "an attack at a C–H bond of the inhibitor's, whose carbon is bonded to C and Si", "equation": "[C₃H₆Cl₂Si]H* + RuO₄ → [C₃H₆Cl₂Si]ORuO₂(OH)*"}, {"sort": "the whole precursor's entry between the inhibitors, to bind there", "equation": "RuO₄ → RuO₄*, between the inhibitors"}], "rates": {"celsius": [150, 250, 350], "gas_pressure_Pa": 10, "log10_collisions_with_a_site_per_second": [4.3, 4.3, 4.2], "the_whole_molecule": {"vibrations": "estimated", "entropy_of_adsorption_J_per_mol_K_at_250_C_and_1_bar": -141, "desorption": {"log10_prefactor_per_second_at_250_C": 15.4, "arrhenius_activation_energy_eV_at_250_C": {"r²SCAN+rVV10": 0.57, "rev-vdW-DF2": 0.42, "optB88-vdW": 0.57}, "log10_rate_constant_per_second": {"r²SCAN+rVV10": [8.6, 9.9, 10.8], "rev-vdW-DF2": [10.4, 11.4, 12.0], "optB88-vdW": [8.6, 9.9, 10.8], "spread": [1.8, 1.5, 1.2]}}, "log10_share_of_sites_taken_if_it_did_not_react": {"r²SCAN+rVV10": [-4.3, -5.6, -6.5], "rev-vdW-DF2": [-6.1, -7.1, -7.8], "optB88-vdW": [-4.3, -5.6, -6.6], "spread": [1.8, 1.5, 1.3]}}, "reactions": [{"equation": "RuO₄ → RuO₃* + O*"}, {"equation": "[C₃H₆Cl₂Si]H* + RuO₄ → [C₃H₆Cl₂Si]ORuO₂(OH)*, where the inhibitor's group is in square brackets", "note": "By r²SCAN+rVV10 at 350 °C its product mostly falls back, so its rate rests on the assumed further step, and would be higher if that is quicker.", "vibrations": "estimated", "over_its_transition_state_from_the_bound_molecule": {"log10_prefactor_per_second_at_250_C": 11.6, "log10_rate_constant_per_second": {"r²SCAN+rVV10": [-1.8, 0.7, 2.5], "rev-vdW-DF2": [-1.2, 1.2, 2.9], "optB88-vdW": [-1.8, 0.8, 2.5], "spread": [0.6, 0.5, 0.4]}}, "log10_rate_per_site_per_second_if_it_were_the_only_reaction": {"r²SCAN+rVV10": [-6.1, -5.1, -5.9], "rev-vdW-DF2": [-7.4, -7.5, -8.2], "optB88-vdW": [-6.1, -6.3, -7.3], "spread": [1.3, 2.4, 2.3]}}, {"equation": "RuO₄ → RuO₄*, between the inhibitors"}]}}, "on_the_layer_with_one_molecule_missing": {"the_layer_alone": {"room_above_the_roomiest_site_Å": 4.2, "work_function_eV": 4.56, "dipole_e_Å": 0.32}, "binding": {"value": {"quantity": "adsorption energy of the whole precursor, which is negative where it binds", "eV": {"r²SCAN+rVV10": -3.63, "optB88-vdW": -2.74, "rev-vdW-DF2": -2.57}, "agreement": "The slab's 3 methods with dispersion agree on the sign, and span 1.06 eV, or 29% of r²SCAN+rVV10's value."}, "held_by": "bonding of its O to the face's Cu and bonding of its Ru to the face's Cu", "shortest_distances_Å": {"its O to the face's Cu": 1.93}, "height_of_its_Ru_above_the_undisturbed_layer's_highest_heavy_atom_Å": -1.8, "bader_charge_of_the_bound_molecule_e": -1.98}, "reactions": [{"sort": "scission of its Ru–O bond", "equation": "RuO₄ → RuO₃* + O*", "outcome": "DFT converged a saddle, which in the learned potential leads from the whole precursor to the products.", "doubts": ["Some of these results are doubtful; see the notes after them."], "values": [{"quantity": "energy of the saddle, from the layer and the gas apart", "eV": {"r²SCAN+rVV10": -2.95, "optB88-vdW": -2.02, "rev-vdW-DF2": -1.87}, "agreement": "The slab's 3 methods with dispersion agree on the sign, and span 1.08 eV, or 37% of r²SCAN+rVV10's value."}, {"quantity": "barrier, from the bound precursor to the saddle", "eV": {"r²SCAN+rVV10": 0.68, "optB88-vdW": 0.72, "rev-vdW-DF2": 0.71}, "agreement": "The slab's 3 methods with dispersion span 0.04 eV, or 6% of r²SCAN+rVV10's value."}, {"quantity": "that top less the same reaction's on the clean face, each from its own reactants apart, in its own cell and at its own best site, which needn't be the same one", "eV": {"r²SCAN+rVV10": -0.14, "optB88-vdW": -0.12, "rev-vdW-DF2": -0.07}, "agreement": "The slab's 3 methods with dispersion agree on the sign, and span 0.07 eV, or 50% of r²SCAN+rVV10's value."}, {"quantity": "reaction energy with all the products on the surface, from the layer and the gas apart", "eV": {"r²SCAN+rVV10": -3.1, "optB88-vdW": -2.22, "rev-vdW-DF2": -2.06}, "agreement": "The slab's 3 methods with dispersion agree on the sign, and span 1.04 eV, or 34% of r²SCAN+rVV10's value."}], "notes": ["In optB88-vdW the atoms' moments differ much from r²SCAN+rVV10's in the reaction's top.", "In rev-vdW-DF2 the atoms' moments differ much from r²SCAN+rVV10's in the reaction's top."], "states": [{"state": "the reaction's top", "energy_eV": -2.95, "lengths_Å": {"Ru137–O139": 2.59, "Ru137–Cu97": 2.61, "O139–Cu88": 1.87}, "height_of_its_Ru_above_the_undisturbed_layer's_highest_heavy_atom_Å": -2.2, "bonded_neighbours_Å": {"Cu88": "O139 1.87, 9 Cu at 2.44 to 2.63", "Cu97": "O138 1.94, 9 Cu at 2.36 to 2.68, Ru137 2.61", "Ru137": "O140 1.68, O141 1.86, O138 1.88, Cu93 2.57, Cu97 2.61, Cu98 2.66", "O139": "Cu88 1.87, Cu92 1.91, Cu93 1.92"}, "bader_charges_e": {"Cu88": 0.26, "Cu97": 0.2, "Ru137": 1.49, "O139": -1.03}, "moments_muB": {"cell": 1.34, "Cu88": 0.0, "Cu97": 0.01, "Ru137": 0.83, "O139": 0.02}, "work_function_eV": 4.9, "dipole_e_Å": 0.03}, {"state": "the products on the surface", "energy_eV": -3.1, "lengths_Å": {"Ru137–O139": 3.32, "Ru137–Cu97": 2.69, "O139–Cu88": 1.86}, "height_of_its_Ru_above_the_undisturbed_layer's_highest_heavy_atom_Å": -2.1, "bonded_neighbours_Å": {"Cu88": "O139 1.86, 9 Cu at 2.44 to 2.64", "Cu97": "O138 1.94, 9 Cu at 2.46 to 2.65, Ru137 2.69", "Ru137": "O140 1.66, O138 1.77, O141 1.93, Cu98 2.53, Cu97 2.69, Cu93 2.84", "O139": "Cu88 1.86, Cu92 1.86, Cu93 1.90"}, "bader_charges_e": {"Cu88": 0.26, "Cu97": 0.22, "Ru137": 1.46, "O139": -1.01}, "work_function_eV": 4.84, "dipole_e_Å": 0.08}], "positions_Å": {"the reaction's top": "Cu88 5.06 3.85 12.20; Cu92 4.99 1.22 12.29; Cu93 7.31 2.58 12.19; Cu97 7.20 -0.08 11.94; Cu98 9.42 1.28 12.19; Cu102 9.42 -1.28 12.24; Ru137 7.71 1.07 14.22; O138 6.33 -0.07 13.67; O139 5.79 2.59 13.36; O140 7.82 2.17 15.49; O141 9.17 0.02 13.74"}, "notes_on_the_results": {"doubts": ["The search moved inhibitors by up to 1.6 Å across the face, and the energies include that. No barrier to those moves was calculated, so the layer may block more than this shows."]}}], "not_searched": ["No further reaction was searched, since in the learned potential the precursor reacts freely with the face itself."], "note_on_the_rates": "The bound precursor hardly leaves at these temperatures, so its metal is taken up however slowly it then reacts.", "rates": {"celsius": [150, 250, 350], "gas_pressure_Pa": 10, "log10_collisions_with_a_site_per_second": [4.3, 4.3, 4.2], "the_whole_molecule": {"vibrations": "estimated", "entropy_of_adsorption_J_per_mol_K_at_250_C_and_1_bar": -172, "desorption": {"log10_prefactor_per_second_at_250_C": 17.0, "arrhenius_activation_energy_eV_at_250_C": {"r²SCAN+rVV10": 3.62, "rev-vdW-DF2": 2.56, "optB88-vdW": 2.73}, "log10_rate_constant_per_second": {"r²SCAN+rVV10": [-26.1, -17.8, -12.2], "rev-vdW-DF2": [-13.5, -7.7, -3.7], "optB88-vdW": [-15.5, -9.2, -5.0], "spread": [12.6, 10.1, 8.5]}}, "log10_share_of_sites_taken_if_it_did_not_react": {"r²SCAN+rVV10": [0.0, 0.0, 0.0], "rev-vdW-DF2": [0.0, 0.0, 0.0], "optB88-vdW": [0.0, 0.0, 0.0], "spread": [0.0, 0.0, 0.0]}}, "reactions": [{"equation": "RuO₄ → RuO₃* + O*", "note": "By r²SCAN+rVV10 at 150 °C its product mostly falls back, so its rate rests on the assumed further step, and would be higher if that is quicker, as when its parts move apart on the metal or one of them desorbs.", "vibrations": "from the clean face and estimated", "over_its_transition_state_from_the_bound_molecule": {"log10_prefactor_per_second_at_250_C": 13.2, "arrhenius_activation_energy_eV_at_250_C": {"r²SCAN+rVV10": 0.73, "rev-vdW-DF2": 0.75, "optB88-vdW": 0.76}, "log10_rate_constant_per_second": {"r²SCAN+rVV10": [4.5, 6.2, 7.3], "rev-vdW-DF2": [4.2, 5.9, 7.1], "optB88-vdW": [4.1, 5.8, 7.0], "spread": [0.4, 0.4, 0.3]}}, "log10_reverse_rate_constant_per_second": {"r²SCAN+rVV10": [10.7, 11.0, 11.3], "rev-vdW-DF2": [10.2, 10.6, 10.9], "optB88-vdW": [10.1, 10.5, 10.8], "spread": [0.6, 0.5, 0.5]}, "log10_rate_of_first_reaching_its_product_per_site_per_second": {"r²SCAN+rVV10": [4.1, 4.2, 4.2], "rev-vdW-DF2": [4.0, 4.2, 4.2], "optB88-vdW": [3.9, 4.2, 4.2], "spread": [0.2, 0.0, 0.0]}, "log10_rate_per_site_per_second": {"r²SCAN+rVV10": [-6.2, -4.9, -4.0], "rev-vdW-DF2": [-6.0, -4.7, -3.8], "optB88-vdW": [-6.0, -4.7, -3.8], "spread": [0.2, 0.2, 0.2]}}]}}, "run_times": ["annealing of the layer with the learned potential PET-MAD and D3(BJ), 2 runs (136 to 150 atoms): 372 to 388 s each on 16 vCPUs (AMD EPYC, Intel Xeon).", "search for the precursor's poses on the layer with the learned potential PET-MAD and D3(BJ), 2 runs (141 to 155 atoms): 761 to 806 s each on 16 vCPUs (AMD EPYC).", "search for the precursor's reaction in the layer with the learned potential PET-MAD and D3(BJ), 3 runs (141 to 155 atoms): 2,214 to 4,498 s each on 16 vCPUs (AMD EPYC, Intel Xeon).", "r²SCAN+rVV10 relaxation of a molecule in the DFT code, with the learned potential PET-MAD choosing the steps (5 atoms): 27 s on 8 vCPUs (AMD EPYC).", "r²SCAN+rVV10 single point of a molecule in the DFT code, with a search for lower electronic states (5 atoms): 35 s on 8 vCPUs (AMD EPYC).", "r²SCAN+rVV10 relaxation, with the learned potential PET-MAD choosing the steps, 12 runs (136 to 155 atoms): 94 to 1,426 s each on 16 vCPUs (AMD EPYC, Intel Xeon).", "anneals by molecular dynamics, and relaxations with a learned potential, and not DFT, 6 runs (141 to 155 atoms): 57 to 217 s each on one shared H100.", "r²SCAN+rVV10 single point, with a search for lower electronic states, 13 runs (136 to 155 atoms): 868 to 6,717 s each on 16 vCPUs (AMD EPYC, Intel Xeon).", "r²SCAN+rVV10 held relaxation, with the learned potential PET-MAD choosing the steps (155 atoms): 252 s on 16 vCPUs (AMD EPYC).", "r²SCAN+rVV10 search for a saddle in the DFT code, with the learned potential PET-MAD choosing the steps, 5 runs (141 to 155 atoms): 369 to 1,818 s each on 16 vCPUs (AMD EPYC, Intel Xeon).", "r²SCAN+rVV10 search for a saddle in the DFT code, with the learned potential PET-MAD choosing the steps, 2 runs (141 to 155 atoms): 1,236 to 4,297 s each on 32 vCPUs (AMD EPYC, Intel Xeon).", "r²SCAN+rVV10 single point, with a search for lower electronic states, 3 runs (141 to 155 atoms): 711 to 1,179 s each on 32 vCPUs (Intel Xeon).", "r²SCAN+rVV10 relaxation, with the learned potential PET-MAD choosing the steps (155 atoms): 2,113 s on 32 vCPUs (AMD EPYC).", "rev-vdW-DF2 single point, with a search for lower electronic states, 8 runs (136 to 155 atoms): 666 to 2,774 s each on 16 vCPUs (AMD EPYC, Intel Xeon).", "optB88-vdW single point, with a search for lower electronic states, 8 runs (136 to 155 atoms): 491 to 3,863 s each on 16 vCPUs (AMD EPYC, Intel Xeon).", "rev-vdW-DF2 single point of a molecule in the DFT code, with a search for lower electronic states (5 atoms): 14 s on 8 vCPUs (AMD EPYC).", "optB88-vdW single point of a molecule in the DFT code, with a search for lower electronic states (5 atoms): 13 s on 8 vCPUs (AMD EPYC).", "rev-vdW-DF2 single point, with a search for lower electronic states, 5 runs (141 to 155 atoms): 410 to 1,089 s each on 32 vCPUs (AMD EPYC, Intel Xeon).", "optB88-vdW single point, with a search for lower electronic states, 5 runs (141 to 155 atoms): 472 to 5,127 s each on 32 vCPUs (Intel Xeon)."]}